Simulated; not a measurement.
{"formula": "FrFeBr4", "space_group": "P2_1/c", "property": "magnetic ground state among collinear orders", "method": {"name": "r²SCAN+U+rVV10 (U = 2.5 eV on Fe)", "program": "dft", "known_error": "On oxides and halides with a U in our tests, it told rightly whether a magnet has a net moment or is an antiferromagnet in 158 of 184, missed measured ordered moments by 0.3 μB on average, and gave an order to 10 of 11 that really have none."}, "notes": ["The moments are spins alone, and a site's is that within a sphere whose radius is about 0.4 of its atom's shortest bond.", "A label such as Br1 counts that element's sites, in the structure's order.", "The values with spin–orbit coupling rest on a further run, with no atom moved and the spins started along c. All the others leave it out.", "Nearly all the compounds of Fr from which the hull is built are copies of like elements' compounds, so a missing competing phase is likelier than usual.", "In our tests on five chlorides and bromides, the gap in r²SCAN with a U was up to 1.5 eV too narrow."], "caution": "Some of these results are doubtful; see the notes after them.", "structure": {"cell": {"a": 6.641, "b": 17.277, "c": 7.722, "beta": 105.06}, "sites": [["Fr", "4e", 0.1896, 0.1351, 0.2853], ["Fe", "4e", 0.1906, 0.6266, 0.7974], ["Br", "4e", 0.1737, 0.1489, 0.7867], ["Br", "4e", 0.2811, 0.5557, 0.5701], ["Br", "4e", 0.2694, 0.5532, 0.0647], ["Br", "4e", 0.3593, 0.7469, 0.8535]], "relaxed_in": "r²SCAN+U+rVV10 (U = 2.5 eV on Fe)", "starting_structure": "a guess, made by putting other elements into another crystal's structure, with its cell estimated from like compounds, by learned potentials and a fit to DFT's volumes"}, "values": {"magnetic_order": "antiferromagnetic", "kind_of_order_is_decided_in_this_method": true, "net_moment_μB_per_formula_unit": 0.0, "site_moments_μB": {"Fe": [3.88, -3.88], "Br1": [0.13, -0.13], "Br2": [0.14, -0.14], "Br3": [0.13, -0.13], "Br4": [0.14, -0.14]}, "with_spin_orbit": {"sizes_of_spin_moments_μB": {"Fe": 3.88}}, "without_it_on_the_same_k_points": {"sizes_of_spin_moments_μB": {"Fe": 3.88}}, "list_of_orders": [{"order": "the ground state's order (spins opposed in half of the Fe–Fe pairs at 5.76 Å, none at 6.26 Å and all at 6.28 Å)", "energy_meV_per_magnetic_atom": -7.0}, {"order": "spins opposed in half of the Fe–Fe pairs at 5.76 Å, none at 6.26 Å and none at 6.28 Å", "energy_meV_per_magnetic_atom": -6.5}, {"order": "spins opposed in half of the Fe–Fe pairs at 5.76 Å, all at 6.26 Å and none at 6.28 Å", "energy_meV_per_magnetic_atom": -6.2}, {"order": "spins opposed in all of the Fe–Fe pairs at 5.76 Å, all at 6.26 Å and all at 6.28 Å", "energy_meV_per_magnetic_atom": -6.1}, {"order": "parallel spins", "energy_meV_per_magnetic_atom": 0}]}, "ground_state": {"method": "r²SCAN+U+rVV10", "program": "dft", "energy_above_hull_meV_per_atom": 0}, "notes_on_the_results": {"notes": ["By their coarse meshes of k-points, the list's energies can be several meV off.", "Spins are opposed in half of the Fe–Fe pairs at 5.75 Å and in none at 6.26 Å.", "This is the lowest state found from 19 collinear starts. The list's distances and energies, per Fe, are from rougher runs with fewer k-points, on the structure relaxed from parallel spins. With the two compared states relaxed and with the full k-points, this state lies 7.1 meV per Fe below parallel spins. The list leaves out further states, from −5.6 up."]}}